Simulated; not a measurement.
{"formula": "Ca2ScSbO6", "space_group": "P2_1/c", "property": "point defect", "of": {"defect": "Sc on Sb's site"}, "method": {"name": "r²SCAN supercell at one k-point, searched from several starting structures in PBEsol, corrected for its size, and set against HSE06's band edges", "program": "VASP 6.6.1, with our DFT code for the band edges and the permittivity, and pydefect 0.10.1 for the correction", "known_error": "This sort of defect wasn't checked systematically, but donors' levels deeper than 0.1 eV were 0.4 eV from measured ones on average, and anion vacancies' 0.6 eV, and localised holes were up to 0.8 eV too deep; formation energies were 0.5 eV off for Schottky and Frenkel pairs, nearly all in halides, and a like calculation of neutral oxygen vacancies was 0.8 eV off."}, "notes": ["Charges from +4 to −2 were calculated, in a supercell of 80 atoms whose images lie 11.0 Å apart. There, at one mean-value k-point, away from Γ, VASP relaxed 26 defect structures with PBEsol, and then, with r²SCAN, the best at each charge that the defect held. A relaxation stops, often at its first step in the second functional, once it is predicted to gain under 4 meV more in the first or 8 meV in the second, and that gain is counted. One that runs out of steps may have up to 50 meV left. The size correction (after Kumagai and Oba) uses a static permittivity of 16 to 21 by axis.", "Where Sc has a partly filled d or f shell, its levels are less sure, since r²SCAN misplaces such a shell.", "The remaining notes are on the crystal's structure and ground state.", "The gap in r²SCAN is typically 20 to 30% too narrow, by our tests."], "caution": "Some of these results are doubtful; see the notes after them.", "structure": {"cell": {"a": 5.49, "b": 5.643, "c": 9.582, "beta": 124.96}, "sites": [["Ca", "4e", 0.2624, 0.05, 0.7497], ["Sc", "2a", 0, 0, 0], ["Sb", "2d", 0.5, 0, 0.5], ["O", "4e", 0.1615, 0.0329, 0.2574], ["O", "4e", 0.2583, 0.6974, 0.049], ["O", "4e", 0.3582, 0.211, 0.0519]], "relaxed_in": "r²SCAN", "starting_structure": "a calculated one from the Materials Project"}, "values": {"host_band_gap_eV": 5.78, "stable_charges": [-1, -2], "further_charges_may_be_stable": true, "transition_levels": [{"charges": "-1/-2", "above_valence_band_eV": 1.5, "below_conduction_band_eV": 4.28, "kind": "hole localised at the defect"}], "formation_energy_with_fermi_level_at_valence_band_top_eV": {"-1": 4.51, "-2": 6.01}, "formation_energy_with_fermi_level_in_mid_gap_eV": 0.23, "growth_for_these_energies": {"favours_the_defect": "most", "chemical_potentials_from_elements_at_0_K_eV": {"Sc": -8.05, "Sb": -4.33}, "in_equilibrium_with": ["O₂ gas at 1000 K and 1 bar", "solid CaO from the Materials Project", "solid CaSc₂O₄ from the Materials Project"]}, "opposite_growth": {"chemical_potentials_from_elements_at_0_K_eV": {"Sc": -6.45, "Sb": -0.22}, "in_equilibrium_with": ["solid Ca₂Sb₂O₇ from the Materials Project", "solid Ca₂Sb₂O₅ (structure by analogy)"], "adds_to_formation_energy_eV": 2.52}, "unpaired_electrons": {"-1": 1, "-2": 0}, "capture_of_a_carrier": {"charge_before": -1, "captures": "electron", "zero_phonon_line_eV": 4.28, "relaxation_energy_eV": 1.08, "mean_phonon_energy_meV": 59, "huang_rhys_factor": 18.5, "classical_barrier_to_nonradiative_capture_eV": 2.35, "emission_peak_if_radiative_eV": 3.2, "emission_width_at_300_K_eV": 0.66}}, "ground_state": {"method": "r²SCAN", "program": "our DFT code", "energy_above_hull_meV_per_atom": 0, "magnetic_order": "none"}, "notes_on_the_results": {"notes": ["Aligned by the mean electrostatic potential, HSE06's valence-band top lies 0.78 eV below r²SCAN's, and its conduction-band bottom 0.46 eV above r²SCAN's, whose gap is 4.54 eV with the supercell's settings. These values leave out spin–orbit coupling, which hardly changes the ground state's gap. Unless it is said below, a deep level stays put while those edges move, so its depth changes by that edge's shift.", "At the level (−1/−2) the hole is localised on a single O (one with 2 Ca and 2 Sc neighbours). Its energy is taken from the orbital that it empties, in the distorted cell with that orbital filled, since r²SCAN would spread it out, and moves with the valence-band top from r²SCAN to HSE06.", "At a charge of −2, it has 6 O at 2.09 Å, where Sb had 6 O at 1.99 Å. At a charge of +1, with one unpaired electron and 52% of the atoms' spin on one O, it has 6 O at 1.97 to 2.16 Å, where Sb had 6 O at 1.99 Å, and 2 O atoms have moved 0.8 Å off their sites, and two O have formed a bond of 1.50 Å. At a charge of −1 the defect has the localised hole. 71% of its orbital is on one O, with 7% on another O nearby. The first O's 2 bonds to Sc, of 1.99 to 2.08 Å, lengthen by between 0.11 and 0.15 Å, and its 2 bonds to Ca, of 2.27 to 2.35 Å, lengthen by 0.09 Å.", "At a charge of −1 the defect can capture an electron from the conduction-band bottom, which frees 4.28 eV. The atoms then move, by 1.9 amu^½ Å in mass-weighted distance, and give 1.08 eV to phonons, so the emission peaks at 3.20 eV. Of that relaxation, 0.37 eV is the correction for the cell's size, mostly for the ions' polarisation beyond it. The motion and its forces are only those within the cell. By the forces that set off that motion, the phonons' mean energy is 59 meV, and so the Huang–Rhys factor is 18. That makes the band 0.59 eV wide at half its height in the cold, and 0.66 eV at 300 K. The two states' parabolas cross 2.4 eV up, which is the classical barrier to capture without light. Any error in HSE06's gap passes into these energies. Stiff modes rule the phonons' mean energy, so the Huang–Rhys factor is a lower bound. The electron is taken from its band's edge, though by this method it first traps itself in this crystal, by 0.60 eV, which would lower the zero-phonon line by as much. In our tests in GaN, this method's emission peaks were 0.15 to 0.9 eV too low.", "At a charge of +1, but for the move of the valence-band top to HSE06's, holes are bound hardly more deeply than in the perfect crystal, if at all, and may lie on the host. So that charge isn't counted. By this method a hole also traps itself in the perfect crystal, by 0.64 eV, so no more than the rest of its depth binds it to the defect. Whether a charge more positive than −1 is stable isn't known, since that turns on an energy that this method can't give.", "These numbers aren't settled, and are only for information. With the Fermi level at the valence-band top, the formation energy came out at 2.65 eV at a charge of +1 and 3.64 eV at 0. Counted from the valence-band top, the runs put the level (+1/−1) at 0.93 eV.", "O₂ is taken as no richer than at 1000 K and 1 bar, and all else is at 0 K. With the Fermi level less than 2.78 eV below the conduction-band bottom its energy is below zero, so it would form until it had pushed the Fermi level back.", "Only the nearest neighbours are listed, so longer bonds may be left out. HSE06 often makes so wide a gap too narrow, by a few tenths of an eV or, in the widest, by over 2 eV, so levels may lie further from one edge or both than is given, and one just inside the true gap may be missed. The edges' error also passes into the formation energies of charged states, and of those with a shallow or localised carrier."]}, "run_times": {"this_property": ["Our DFT code, r²SCAN single point (20 atoms, 36 k-points): 13 s on 4 vCPUs (AMD EPYC).", "Our DFT code, HSE06 single point with band energies (20 atoms, 24 k-points, bands at 1 k-point): 56 s on 16 vCPUs (AMD EPYC).", "Our DFT code, r²SCAN single point with band energies (20 atoms, 72 k-points, bands at 4 k-points): 20 s on 4 vCPUs (AMD EPYC).", "Our DFT code, r²SCAN DFPT Γ-point phonons, permittivity and Born charges with their ground state (20 atoms, 36 k-points, further k-points of its own for the field's response): 42 s on 16 vCPUs (AMD EPYC).", "pydefect, finite-size charge corrections, 33 runs: 2 to 6 s each on 4 vCPUs, summing to 97 s.", "Its runs, timed or not, include those on the perfect crystal, and any on an element, but not those behind its hull of competing phases."]}}